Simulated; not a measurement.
{"formula": "K6Co2O7", "space_group": "P2_1/c", "property": "surface energy and band edges", "of": {"face": "(0 1 0)", "terminations": ["K, with O at 0.24 Å beneath it as cut", "O, with KCo at 0.50 Å beneath it as cut"]}, "method": {"name": "r²SCAN+U (U = 2.3 eV on Co) on a slab", "program": "dft"}, "notes": ["The cut breaks 20.1 K–O (2.61 to 3.25 Å) and 1.7 Co–O (1.84 Å) bonds per nm², for the two new faces together.", "The slab's two sides differ, so its energy and stress are their means, and any pair of numbers is in the order of the terminations.", "With a U, the d or f electrons at a face may have several states, and no other was sought.", "The slab is bare and stoichiometric. A learned potential (PET-OMat) chose its cut.", "The remaining notes are on the crystal's structure and ground state.", "In our tests on oxides, the gap in r²SCAN with a U missed measured ones by 0.5 eV on average, and was about as often too wide as too narrow.", "r²SCAN+U can choose the wrong magnetic order, or give one to a crystal that really has none."], "caution": "Some of these results are doubtful; see the notes after them.", "structure": {"cell": {"a": 6.551, "b": 9.07, "c": 11.023, "beta": 124.07}, "sites": [["K", "4e", 0.0808, 0.204, 0.2134], ["K", "4e", 0.3046, 0.5259, 0.0591], ["K", "4e", 0.4385, 0.1513, 0.0703], ["Co", "4e", 0.1883, 0.6428, 0.6357], ["O", "2a", 0, 0, 0], ["O", "4e", 0.0041, 0.1987, 0.4303], ["O", "4e", 0.2508, 0.5922, 0.8087], ["O", "4e", 0.4658, 0.6655, 0.6428]], "relaxed_in": "r²SCAN+U (U = 2.3 eV on Co)", "starting_structure": "a calculated one from the Materials Project", "slab": {"atoms": 90, "thickness_A": 27.2, "surface_cell": {"a": 6.55, "b": 9.14, "gamma": 92.4}}}, "values": {"mean_surface_energy_J_per_m2": null, "ionisation_energy_eV": null, "electron_affinity_eV": null}, "ground_state": {"method": "r²SCAN+U", "program": "dft", "energy_above_hull_meV_per_atom": 0, "magnetic_order": "antiferromagnetic"}, "notes_on_the_results": {"notes": ["As cut, the slab has an electric field inside, from a polar cut or from charge that passes between its sides, and it wasn't relaxed. Another termination of this face needn't have one. Such a field tilts a slab's levels, and makes its energy depend on its thickness. So its figures are unreliable, and none is given as a value."], "on_the_method": {"known_error": "None applies, since it gives no value."}}, "run_times": {"this_property": ["The learned potential PET-OMat, first guess at the structure, which DFT may not use (30 atoms): 13 s on 4 vCPUs (AMD EPYC).", "The learned potential PET-OMat, screening and relaxations of candidate slabs, 4 runs: from 72 s (at most 96 atoms, 1 face) to 7.2 min (at most 96 atoms, 12 faces) on 16 vCPUs (AMD EPYC), summing to 17 min.", "r²SCAN+U relaxation in a fixed cell, 10 runs (spin-polarised, cell with vacuum): from 80 s (60 atoms, 4 k-points, 6 steps) to 18 min (90 atoms, 12 k-points, 8 steps) on 16 vCPUs, summing to 54 min.", "r²SCAN+U single point, 23 runs (spin-polarised): from 36 s (30 atoms, 36 k-points) to 8.8 min (90 atoms, 12 k-points, cell with vacuum) on 16 vCPUs, summing to 96 min.", "r²SCAN+U single point, 2 runs (90 atoms, 54 k-points, spin-polarised, cell with vacuum): 14 to 18 min each on 32 vCPUs (Intel Xeon).", "r²SCAN+U single point with band energies, 6 runs (spin-polarised): from 21 s (30 atoms, 16 k-points, bands at 1 k-point) to 11 min (90 atoms, 12 k-points, bands at 17 k-points, cell with vacuum) on 16 vCPUs, summing to 35 min.", "HSE06 single point (30 atoms, 16 k-points, spin-polarised): 86 s on 32 vCPUs (Intel Xeon).", "HSE06 single point, 2 runs (60 atoms, 4 k-points, spin-polarised, cell with vacuum): 2.8 to 6.8 min each on 16 vCPUs.", "HSE06 single point with band energies (30 atoms, 16 k-points, bands at 1 k-point, spin-polarised): 79 s on 32 vCPUs (AMD EPYC).", "Together these used 75 vCPU-hours.", "These runs were for 7 cuts of its faces together."]}}